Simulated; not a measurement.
{"formula": "CsVOCl4", "space_group": "C2", "property": "band gap", "method": {"name": "HSE06, without phonons or spin–orbit coupling, but for the values that name the coupling", "program": "dft", "known_error": "In our tests on 25 oxides of early transition metals to which it gave 2 to 4 eV, HSE06 missed the measured gap, mostly an edge of absorption, by 0.4 eV on average, and was usually too wide."}, "notes": ["Coordinates of k are in the reciprocal axes of the conventional cell."], "structure": {"cell": {"a": 10.985, "b": 5.092, "c": 6.947, "beta": 109.75}, "sites": [["Cs", "2a", 0, 0, 0], ["V", "2b", 0, 0.406, 0.5], ["O", "2b", 0, 0.0984, 0.5], ["Cl", "4c", 0.1478, 0.5106, 0.3545], ["Cl", "4c", 0.154, 0.5054, 0.8073]], "relaxed_in": "r²SCAN+rVV10", "starting_structure": "a calculated one from the Alexandria database"}, "values": {"band_gap_eV": 2.54, "gap_type": "direct", "valence_top_at": "zone-boundary point k = (1, 0, 0)", "conduction_bottom_at": "zone-boundary point k = (1, 0, 0)", "least_direct_gap_eV": 2.54, "band_gap_with_spin_orbit_eV": 2.54}, "ground_state": {"method": "r²SCAN+rVV10", "program": "dft", "energy_above_hull_meV_per_atom": 0, "band_gap_eV": 1.45, "magnetic_order": "none"}, "notes_on_the_results": {"notes": ["The valence bands are as high at a point near k = (0.75, 0.03, 0), to within 0.01 eV.", "Spin–orbit coupling doesn't change the gap in r²SCAN on this structure, and so is taken not to change HSE06's."]}, "run_times": {"this_property": ["HSE06 single point with band energies (7 atoms, 100 k-points, bands at 4 k-points): 17 s on 16 vCPUs (AMD EPYC).", "r²SCAN single point, 2 runs (7 atoms): 13 s (60 k-points) and 23 s (240 k-points) on 4 vCPUs (AMD EPYC).", "r²SCAN single point with band energies, 2 runs (7 atoms, 60 k-points): 14 s (bands at 20 k-points) and 22 s (bands at 86 k-points) on 4 vCPUs (AMD EPYC).", "r²SCAN+SOC single point with band energies (7 atoms, 60 k-points, with a search for the band edges over many further k-points): 17 s on 16 vCPUs (AMD EPYC).", "Together these used 14 vCPU-minutes.", "Of these, the runs added for a study of the band edges with spin–orbit coupling (methods run: r²SCAN, r²SCAN+SOC) used 9.3 vCPU-minutes.", "A calculation may also rest on runs that weren't added for it."]}}